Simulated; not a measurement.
{"series": "Capture at the (+2/+1) level of Li_Zn in wurtzite ZnO, alone and with a neighbouring defect", "what_changes": "the neighbour", "about": "These values are gathered from the members' own records, and the series may have further members that aren't given here. A pair of members is compared in the methods that have both. The methods disagree on it if two put it in opposite orders, each by more than any stated margin, and it's otherwise too close to tell if one is within that margin. Signs are counted likewise. A percentage is null where the mean size is within the margin. Agreement between methods doesn't show that they're right.", "quantities": [{"quantity": "the level above the valence band, in eV", "methods_and_checks": ["DFT, in supercells of 120 to 224 sites, with the screened hybrid HSE06, r²SCAN with 1/ε∞ of exact exchange (DD-r²SCAN), the middle-range hybrid HISS and plain r²SCAN. Each has its own band edges and its own curves, along the line between the two charges' minima. A small v is a vacancy. HSE06's levels passed their lab check, missing 55 measured ones, mostly in Si, Ge and GaN, by 0.13 eV on average (10% of the gap), while HISS's and r²SCAN's failed it. HSE06's differences within a host missed by 0.14 eV, nearly their own mean size, its only three in oxides were about 0.4 eV too shallow, and no gate oxide or silicon nitride was checked."], "members": [{"member": "Li_Zn–N_O", "note": "+1 is never the stable charge. Its own record has further notes.", "HSE06": 1.23, "DD-r²SCAN": 1.72, "HISS": 1.75, "r²SCAN": 0.29}, {"member": "Li_Zn–S_O", "note": "+2 is never the stable charge. Its own record has further notes. In Li_Zn–S_O(+2), Li has left its site.", "HSE06": 0.06, "DD-r²SCAN": 0.51, "HISS": 0.54}], "agreement": {"margin": 0.03, "all methods": {"on_each_member's_sign": {"agree": 2, "disagree": 0}, "on_each_pair's_order": {"agree": 1, "disagree": 0}}, "DD-r²SCAN against HSE06": {"on_each_member's_sign": {"agree": 2, "disagree": 0}, "on_each_pair's_order": {"agree": 1, "disagree": 0}, "mean_difference": 0.47, "mean_absolute_difference_as_percent_of_the_mean_size": 72.9, "mean_absolute_difference_in_changes_between_members_as_percent_of_their_mean_size": 3.4}, "HISS against HSE06": {"on_each_member's_sign": {"agree": 2, "disagree": 0}, "on_each_pair's_order": {"agree": 1, "disagree": 0}, "mean_difference": 0.5, "mean_absolute_difference_as_percent_of_the_mean_size": 77.5, "mean_absolute_difference_in_changes_between_members_as_percent_of_their_mean_size": 3.4}}}, {"quantity": "the mean of the two charges' relaxation energies, in eV", "methods_and_checks": ["DFT, in supercells of 120 to 224 sites, with the screened hybrid HSE06, r²SCAN with 1/ε∞ of exact exchange (DD-r²SCAN), the middle-range hybrid HISS and plain r²SCAN. Each has its own band edges and its own curves, along the line between the two charges' minima. A small v is a vacancy. These missed their lab check: 20 in HSE06, mostly in GaN, were too large by 0.17 eV on average (53% of their mean), as an offset and not a factor, though changes within a host were good to 28%."], "members": [{"member": "Li_Zn–N_O", "note": "+1 is never the stable charge. Its own record has further notes. HSE06's and r²SCAN's rest on an extended curve.", "HSE06": 1.42, "DD-r²SCAN": 1.51, "HISS": 1.61, "r²SCAN": 1.14}, {"member": "Li_Zn–S_O", "note": "+2 is never the stable charge. Its own record has further notes. In Li_Zn–S_O(+2), Li has left its site. HSE06's and DD-r²SCAN's rest on an extended curve.", "HSE06": 0.99, "DD-r²SCAN": 1.1, "HISS": 1.2}], "agreement": {"margin": 0.03, "all methods": {"on_each_member's_sign": {"agree": 2, "disagree": 0}, "on_each_pair's_order": {"agree": 1, "disagree": 0}}, "DD-r²SCAN against HSE06": {"on_each_member's_sign": {"agree": 2, "disagree": 0}, "on_each_pair's_order": {"agree": 1, "disagree": 0}, "mean_difference": 0.1, "mean_absolute_difference_as_percent_of_the_mean_size": 8.3, "mean_absolute_difference_in_changes_between_members_as_percent_of_their_mean_size": 4.7}, "HISS against HSE06": {"on_each_member's_sign": {"agree": 2, "disagree": 0}, "on_each_pair's_order": {"agree": 1, "disagree": 0}, "mean_difference": 0.2, "mean_absolute_difference_as_percent_of_the_mean_size": 16.6, "mean_absolute_difference_in_changes_between_members_as_percent_of_their_mean_size": 4.7}}}, {"quantity": "the classical barrier to capturing an electron, in eV, where the level is in the gap and the curves give one under 2.5", "methods_and_checks": ["DFT, in supercells of 120 to 224 sites, with the screened hybrid HSE06, r²SCAN with 1/ε∞ of exact exchange (DD-r²SCAN), the middle-range hybrid HISS and plain r²SCAN. Each has its own band edges and its own curves, along the line between the two charges' minima. A small v is a vacancy. These missed their lab check: half of 16 in HSE06 were 0.12 to 2.3 eV where the measured activation energy is under 0.09, so a high one doesn't show that the real capture is slow."], "members": [{"member": "Li_Zn–N_O", "note": "+1 is never the stable charge. Its own record has further notes. HSE06's and r²SCAN's rest on an extended curve.", "HSE06": 0.01, "DD-r²SCAN": 0.0, "HISS": 0.0, "r²SCAN": 0.02}, {"member": "Li_Zn–S_O", "note": "+2 is never the stable charge. Its own record has further notes. In Li_Zn–S_O(+2), Li has left its site."}]}, {"quantity": "the classical barrier to capturing a hole, in eV, where the level is in the gap and the curves give one under 2.5", "methods_and_checks": ["DFT, in supercells of 120 to 224 sites, with the screened hybrid HSE06, r²SCAN with 1/ε∞ of exact exchange (DD-r²SCAN), the middle-range hybrid HISS and plain r²SCAN. Each has its own band edges and its own curves, along the line between the two charges' minima. A small v is a vacancy. These missed their lab check: half of 16 in HSE06 were 0.12 to 2.3 eV where the measured activation energy is under 0.09, so a high one doesn't show that the real capture is slow."], "members": [{"member": "Li_Zn–N_O", "note": "+1 is never the stable charge. Its own record has further notes.", "HSE06": 0.0, "DD-r²SCAN": 0.03, "HISS": 0.01}, {"member": "Li_Zn–S_O", "note": "+2 is never the stable charge. Its own record has further notes. In Li_Zn–S_O(+2), Li has left its site. DD-r²SCAN's rests on an extended curve.", "DD-r²SCAN": 0.07, "HISS": 0.09}]}]}